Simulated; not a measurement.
{"formula": "AgInTeSe", "space_group": "Cc", "property": "surface energy and band edges", "of": {"face": "(1 1 -1)", "terminations": ["Ag, with Se at 0.52 Å beneath it as cut", "Te, with In at 0.73 Å, Te at 1.43 Å and In at 2.21 Å beneath it as cut"]}, "method": {"name": "r²SCAN+rVV10 on a slab, with HSE06 for the band edges that are marked so", "program": "dft", "known_error": "In our tests on ten faces, ionisation energies were on average 0.4 eV off in HSE06 and 0.8 in r²SCAN, and up to 1.1 and 1.7 too low (MgO), and seven faces' affinities 0.3 and 0.4 eV off on average, and up to 0.9 and 1.2; the surface energy is untested."}, "notes": ["The cut breaks 6.9 Ag–Te (2.77 to 2.78 Å) and 2.3 In–Se (2.62 Å) bonds per nm², for the two new faces together.", "The slab's two sides differ, so its energy and stress are their means, and any pair of numbers is in the order of the terminations.", "The slab is bare and stoichiometric. A learned potential (PET-OMat) chose its cut and starting positions, from which r²SCAN+rVV10 relaxed it, with its middle held. A reconstruction may have been missed.", "The remaining notes are on the crystal's structure and ground state.", "r²SCAN+rVV10 puts Cu's and Ag's filled d levels too high, so such a compound's gap is typically 0.6 to 1.1 eV too narrow, and can close.", "With spin–orbit coupling a gap in r²SCAN+rVV10 is usually too narrow, so it needn't be nearer the real one than the gap without."], "caution": "Some of these results are doubtful; see the notes after them.", "values": {"mean_surface_energy_J_per_m2": 0.42, "ionisation_energy_eV": [5.47, 5.28], "electron_affinity_eV": [5.02, 4.84], "ionisation_energy_hse06_eV": [5.74, 5.58], "electron_affinity_hse06_eV": [4.82, 4.66], "mean_tensile_surface_stress_averaged_over_directions_N_per_m": 0.2, "outer_atoms_move_out_from_slab_middle_A": [{"Ag": -1.01}, {"Te": -0.12}]}, "structure": {"cell": {"a": 8.888, "b": 8.899, "c": 7.527, "beta": 125.23}, "sites": [["Ag", "4a", 0, 0.1396, 0], ["In", "4a", 0.0198, 0.383, 0.4984], ["Te", "4a", 0.135, 0.1214, 0.7482], ["Se", "4a", 0.1362, 0.3796, 0.2495]], "relaxed_in": "r²SCAN+rVV10", "starting_structure": "a calculated one from the Open Quantum Materials Database", "slab": {"atoms": 32, "thickness_A": 22.3, "surface_cell": {"a": 6.29, "b": 7.59, "gamma": 113.9}}}, "ground_state": {"method": "r²SCAN+rVV10", "program": "dft", "energy_above_hull_meV_per_atom": 7, "magnetic_order": "none"}, "notes_on_the_results": {"notes": ["Relaxing moves Ag atoms by up to 1.2 Å, so the values are of a face that has rearranged, and may no longer end as it was cut.", "The values leave out spin–orbit coupling, which takes the crystal's gap from 0.44 to 0.34 eV, and can move both band edges.", "Another cut of this face gives 0.43 J/m², as the mean of its two sides."]}, "run_times": {"this_property": ["The learned potential PET-OMat, first guess at the structure, which DFT may not use (8 atoms): 16 s on 4 vCPUs (Intel Xeon).", "The learned potential PET-OMat, screening and relaxations of candidate slabs, 3 runs (at most 128 atoms): from 43 s (1 face) to 5.5 min (14 faces) on 16 vCPUs, summing to 7.1 min.", "r²SCAN+rVV10 relaxation in a fixed cell, 12 runs (cell with vacuum): from 31 s (24 atoms, 9 k-points, 5 steps) to 2.2 min (32 atoms, 12 k-points, 6 steps) on 16 vCPUs (Intel Xeon), summing to 11 min.", "r²SCAN+rVV10 single point, 22 runs (cell with vacuum): from 17 s (24 atoms, 9 k-points) to 89 s (32 atoms, 20 k-points) on 16 vCPUs (Intel Xeon), summing to 17 min.", "r²SCAN+rVV10 single point, 3 runs (8 atoms): from 21 s (128 k-points) to 44 s (120 k-points) on 4 vCPUs (Intel Xeon), summing to 94 s.", "r²SCAN+rVV10 single point with band energies, 6 runs (bands at 20 k-points, cell with vacuum): from 75 s (32 atoms, 20 k-points) to 2.5 min (40 atoms, 16 k-points) on 16 vCPUs (Intel Xeon), summing to 11 min.", "r²SCAN+rVV10 single point with band energies (8 atoms, 75 k-points, bands at 1 k-point): 22 s on 4 vCPUs (Intel Xeon).", "HSE06 single point with band energies (8 atoms, 75 k-points, bands at 1 k-point): 35 s on 16 vCPUs (Intel Xeon).", "HSE06 single point (8 atoms, 75 k-points): 1.8 min on 16 vCPUs (AMD EPYC).", "HSE06 single point, 6 runs (24 atoms, 9 k-points, cell with vacuum): 1.9 to 2.5 min each on 16 vCPUs (Intel Xeon), summing to 14 min.", "Together these used 17 vCPU-hours.", "These runs were for 6 cuts of its faces together."]}}